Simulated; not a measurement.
{"formula": "Cs2LiPO4", "space_group": "Cmc2_1", "property": "relaxed structure and formation energy", "method": {"name": "r²SCAN", "program": "dft", "known_error": "On oxides and halides in our tests, it missed measured formation enthalpies by 0.07 eV per atom and volumes by 1% on average. Its competing phases and elements may have used any of our builds. Put on one zero, their energies agreed within 0.13 meV per atom in nine of ten, but about one magnetic run in fifty ended in another state."}, "notes": ["A learned potential took the relaxation's first steps, and DFT finished it. No distortion of lower symmetry was looked for, except any that an order of spins or orbitals brings, so the crystal may be unstable against one.", "The hull is built from a list of measured and predicted phases of these elements, in the same method. Most of those were relaxed by a learned potential and then loosely by DFT, which in a few left the potential's cell as it was.", "A label such as Cs1 counts that element's sites, in the structure's order.", "The formation energy is relative to bcc Cs, bcc Li, black P (measured enthalpies usually start from red P or else from white P, which lies higher) and O₂ molecules.", "Our list of phases has no other structure of this formula, so none was compared.", "The gap in r²SCAN is typically 20 to 30% too narrow, by our tests."], "structure": {"cell": {"a": 5.831, "b": 12.094, "c": 8.043}, "sites": [["Cs", "4a", 0, 0.0746, 0], ["Cs", "4a", 0, 0.3962, 0.1411], ["Li", "4a", 0, 0.209, 0.4114], ["P", "4a", 0, 0.2957, 0.697], ["O", "4a", 0, 0.1705, 0.6522], ["O", "4a", 0, 0.358, 0.5282], ["O", "8b", 0.2177, 0.3253, 0.7976]], "relaxed_in": "r²SCAN", "before_relaxation": {"source": "a calculated one from the Open Quantum Materials Database", "space_group": "Cmc2_1", "cell": {"a": 5.818, "b": 11.908, "c": 7.997}, "sites": [["Cs", "4a", 0, 0.0718, 0], ["Cs", "4a", 0, 0.3964, 0.1452], ["Li", "4a", 0, 0.2079, 0.4132], ["P", "4a", 0, 0.298, 0.6991], ["O", "4a", 0, 0.1695, 0.6565], ["O", "4a", 0, 0.3602, 0.5264], ["O", "8b", 0.2193, 0.3297, 0.8]]}}, "values": {"formation_energy_eV_per_atom": -2.448, "energy_above_hull_meV_per_atom": 0, "cohesive_energy_eV_per_atom": 4.66, "band_gap_eV": 5.38, "gap_is_direct": true, "least_direct_gap_eV": 5.38, "density_g_per_cm3": 4.31, "volume_Å3_per_atom": 17.72, "magnetic_order": "none", "dimensions_of_bonding": 3, "is_polar": true, "nearest_neighbours_Å": {"P–O": 1.55, "Li–O": 1.93, "Cs–O": 3.03}, "neighbours": {"Cs1": "10 O (6 at 3.03 to 3.21 and 4 at 3.67 to 3.80 Å), 2 Li at 3.50 and 3.69 Å and 2 Cs at 3.80 Å [2 more O at 4.42 Å]", "Cs2": "10 O (8 at 3.03 to 3.39 and 2 at 3.81 Å), 3 Li (1 at 3.14 and 2 at 3.68 Å) and 2 Cs at 3.80 Å [2 more O at 4.33 Å]", "Li": "4 O (2 at 1.93, 1 at 1.99 and 1 at 2.03 Å) [LiO₄, with angles of 76, 114 and 117°]", "P": "4 O (3 at 1.55 and 1 at 1.56 Å)", "O1 and O2": "1 P at 1.55 to 1.56 Å, 1 Li at 1.99 to 2.03 Å and 4 Cs at 3.03 to 3.21 Å", "O3": "1 P at 1.55 Å, 1 Li at 1.93 Å and 6 Cs at 3.15 to 3.81 Å"}, "shortest_distances_of_other_pairs_Å": {"Cs–P": 3.62}, "lowest_mixture_of_other_formulas": [{"formula": "Cs3PO4", "space_group": "Pnma", "share_of_atoms": 0.667, "formation_energy_eV_per_atom": -2.348, "structure_is_from": "the Materials Project"}, {"formula": "Li3PO4", "space_group": "Pmn2_1", "share_of_atoms": 0.333, "formation_energy_eV_per_atom": -2.588, "structure_is_from": "the Materials Project"}], "energy_above_that_mixture_meV_per_atom": -20}, "notes_on_the_results": {"notes": ["Through its 4 O, Li shares an edge with 1 P, and corners with 2 P. Through its 4 O, P shares an edge with 1 Li, and corners with 2 Li. That count leaves out Cs.", "The relaxed crystal is itself among the listed phases, one from OQMD.", "No moments survive from a start with parallel spins.", "The band gap is direct, at Γ. The valence bands are as high at the zone-boundary point k = (0, 1, 0), to within 0.01 eV. Here k is in the reciprocal axes of the conventional cell."]}, "run_times": {"relaxation_and_ground_state": ["r²SCAN single point, 2 runs (16 atoms): 21 s (45 k-points, spin-polarised) and 25 s (160 k-points) on 4 vCPUs (AMD EPYC).", "r²SCAN relaxation (16 atoms, 45 k-points, 5 steps): 17 s on 4 vCPUs (AMD EPYC).", "r²SCAN single point with band energies (16 atoms, 45 k-points, bands at 45 k-points): 8 s on 16 vCPUs (AMD EPYC).", "r²SCAN single point with band energies (16 atoms, 45 k-points, bands at 11 k-points): 13 s on 4 vCPUs (AMD EPYC).", "Together these used 7.2 vCPU-minutes."]}}